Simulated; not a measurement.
{"formula": "CaWO4", "space_group": "I4_1/a", "property": "point defect", "of": {"defect": "La on Ca's site"}, "method": {"name": "HSE06 supercell at one k-point, with the atoms held where r²SCAN left them after a search in PBEsol, and corrected for its size", "program": "VASP 6.6.1, with our DFT code for the band gap and the permittivities, and pydefect 0.10.1 for the correction", "known_error": "Twenty donors' levels were 0.13 eV from measured ones on average, but the eight deeper than 0.1 eV were 0.3 off and the worst 1.2."}, "notes": ["Charges from +1 to −1 were calculated, in a supercell of 60 atoms whose images lie 10.0 Å apart. There, at one mean-value k-point, away from Γ, VASP relaxed nine defect structures with PBEsol, and then, with r²SCAN, the best at each charge that the defect held. A relaxation stops, often at its first step in the second functional, once it is predicted to gain under 4 meV more in the first or 8 meV in the second, and that gain is counted. One that runs out of steps may have up to 50 meV left. The size correction (after Kumagai and Oba) uses a static permittivity of 9.3 to 10.9 by axis.", "Where La has a partly filled d or f shell, its levels are less sure, since its structures and spins are r²SCAN's, and a hybrid too can misplace such a shell.", "Only the nearest neighbours are listed, so longer bonds may be left out.", "In such a compound of W, HSE06's gap may be too wide as well as too narrow, and the levels' depths err with it.", "The remaining notes are on the crystal's structure and ground state.", "In a wide-gap oxide of Ti, V, Nb, Ta, Mo or W, the gap in r²SCAN is typically 0 to 15% below the measured edge of absorption, by our tests."], "values": {"host_band_gap_eV": 5.68, "stable_charges": [1, 0], "further_charges_may_be_stable": true, "transition_levels": [{"charges": "+1/0", "above_valence_band_eV": 4.94, "below_conduction_band_eV": 0.74}]}, "structure": {"origin_choice": 2, "cell": {"a": 5.243, "c": 11.341}, "sites": [["Ca", "4a", 0, 0.25, 0.125], ["W", "4b", 0, 0.25, 0.625], ["O", "16f", 0.1535, 0.0087, 0.711]], "relaxed_in": "r²SCAN", "starting_structure": "a calculated one from the Materials Project"}, "ground_state": {"method": "r²SCAN", "program": "our DFT code", "energy_above_hull_meV_per_atom": 0, "magnetic_order": "none"}, "notes_on_the_results": {"notes": ["VASP then ran HSE06 on two of the defect's structures and on the perfect cell, with the atoms held. Those are the states that were stable in r²SCAN or might become so, and the hybrid hasn't tested any other charge. The valence-band top is the perfect cell's highest level, moved by r²SCAN's step from its k-point to the true top, and the gap of 5.7 eV is HSE06's by our DFT code. These values leave out spin–orbit coupling, which narrows the ground state's gap by 0.04 eV.", "As the Fermi level rises through the gap, the defect's charge goes from +1 to 0. (+1/0) lies 4.94 eV above the valence-band top and 0.74 eV below the conduction-band bottom. No negative state was found to be stable in the gap (but no starting structure put a second electron into the first one's distortion).", "Counting from the valence-band top, the study from r²SCAN's energies, in the same gap, has (+1/0) at 4.46 eV. That study's energy at a charge of 0 isn't plain r²SCAN's, whose self-interaction tends to spread a carrier. The trapped electron's energy is taken from its orbital, as calculated in the same structure without that carrier.", "At a charge of +1, it has 8 O at 2.47 Å, where Ca had 8 O at 2.44 to 2.47 Å. At a charge of 0, with one unpaired electron and 81% of the atoms' spin on one W, it has 8 O at 2.40 to 2.53 Å, where Ca had 8 O at 2.44 to 2.47 Å.", "With self-interaction taken out, the study in r²SCAN traps an electron 1.23 eV from the conduction-band bottom, at a charge of 0. Methods can differ by half an eV or more on such a carrier, even on one structure.", "The remaining notes are on the crystal's structure and ground state.", "The crystal's relaxation began in space group C2/c with 12 atoms in the primitive cell, and ended within 0.03 Å of the higher symmetry of space group I4_1/a.", "An estimate puts this formula's other structure higher. It rests on a stored DFT result in our DFT code's r²SCAN+rVV10, shifted by a fit to the scale of our DFT code's r²SCAN. Only the shift depends on a structure that a learned potential relaxed."]}, "run_times": {"this_property": ["Our DFT code, r²SCAN single point, 2 runs (12 atoms): 8 s (60 k-points) and 14 s (245 k-points) on 4 vCPUs (AMD EPYC).", "Our DFT code, HSE06 single point with band energies (12 atoms, 32 k-points, bands at 2 k-points): 32 s on 16 vCPUs (AMD EPYC).", "Our DFT code, r²SCAN single point with band energies (12 atoms, 128 k-points, bands at 4 k-points): 10 s on 4 vCPUs (AMD EPYC).", "Our DFT code, r²SCAN DFPT Γ-point phonons, permittivity and Born charges with their ground state (12 atoms, 60 k-points, 60-point k-mesh for the density and further k-points of its own for the field's response): 18 s on 16 vCPUs (AMD EPYC).", "pydefect, finite-size charge corrections, 15 runs: 2 to 3 s each on 4 vCPUs (AMD EPYC), summing to 33 s.", "Its runs, timed or not, include those on the perfect crystal, and the semilocal search for the defect's structures."]}}